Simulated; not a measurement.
{"formula": "ZrRuGa5", "space_group": "P4/mmm", "property": "Mössbauer parameters", "of": {"nucleus": "99Ru"}, "method": {"name": "r²SCAN", "program": "dft", "known_error": "In our tests its isomer shifts missed 11 measured ones by 0.06 mm/s on average, of a range of 1.9."}, "notes": ["The parameters are for atoms at rest. Velocities are for the γ ray of 89.4 keV. The coupling is eQVzz, for the excited level's tabulated quadrupole moment Q of +231 mb (Stone, IAEA, INDC(NDS)-0833, 2021).", "The isomer shift is against Ru metal, from the density at the nucleus by a straight line that is fitted to the measured shifts of 11 sites. Four of those are complex ions, which we calculated in salts of our own choice. We haven't compared this nucleus's calculated couplings with measured ones."], "values": {"sites": {"Ru": {"isomer_shift_mm_per_s": -0.39, "quadrupole_coupling_mm_per_s": 0.1, "Vzz_1e21_V_per_m2": 1.29, "asymmetry": 0, "Vzz_axis": "along c"}}}, "structure": {"cell": {"a": 4.183, "c": 6.746}, "sites": [["Zr", "1a", 0, 0, 0], ["Ru", "1b", 0, 0, 0.5], ["Ga", "1c", 0.5, 0.5, 0], ["Ga", "4i", 0, 0.5, 0.299]], "relaxed_in": "r²SCAN", "starting_structure": "a calculated one from the Alexandria database"}, "ground_state": {"method": "r²SCAN", "program": "dft", "energy_above_hull_meV_per_atom": 32, "magnetic_order": "none"}, "notes_on_the_results": {"notes": ["By Löwdin's projections, Ru's d orbitals hold 7.64 electrons, and dxy + dx²−y² − (dxz + dyz)/2 − dz² is +0.06, with z along the axis of Vzz. These counts move charge from anions to cations, so they compare only between sites with like neighbours, and to about 0.03 electron. A positive imbalance makes Vzz more positive, but uneven p orbitals, which aren't counted, often outweigh it."]}, "run_times": {"this_property": ["r²SCAN single point with electric field gradients (7 atoms, 3,200 k-points): 14 s on 16 vCPUs (AMD EPYC).", "r²SCAN single point with electric field gradients (7 atoms, 1,536 k-points): 23 s on 4 vCPUs (AMD EPYC).", "r²SCAN single point (7 atoms, 720 k-points): 16 s on 4 vCPUs (AMD EPYC).", "Together these used 6.3 vCPU-minutes."]}}